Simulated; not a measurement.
{"material": "amorphous Si₃₇B₃₄Y₂₉ oxide", "nominal_atomic_percent": {"B": 12.66, "O": 62.76, "Si": 13.78, "Y": 10.8}, "how_its_cells_were_made": "The learned potential PET-MAD-S 1.6 cooled 6 melts of about 102 atoms (starting temperature 3900 to 4500 K) at 110 to 120 K/ps, with its pressure corrected to DFT's, to 45% of their starting temperature, and then to 300 K in a few ps. VASP, in r²SCAN+rVV10 without spin, then relaxed each glass's atoms and volume at 0 K. Springs kept the hot anions from pairing. So fast a quench leaves more disorder than a real glass has, and the composition may really crystallise or unmix.", "cell": "Number 3 of 6. One cell's values scatter about the glass's.", "atoms_in_the_cell": {"B": 13, "O": 64, "Si": 14, "Y": 11}, "structure": {"method": "A learned potential's quench, last relaxed in r²SCAN+rVV10 by our DFT code.", "cubic_cell_side_angstrom": 10.847, "positions_angstrom": {"B": [[3.5, 3.67, 2.77], [6.27, 1.2, 4.55], [4.8, 9.81, 8.64], [5.39, 2.8, 1.45], [5.65, 6.92, 9.82], [1.53, 6.18, 4.92], [4.65, 7.76, 2.84], [7.94, 10.59, 10.2], [1.35, 7.97, 3.33], [9.79, 5.15, 9.0], [0.02, 8.68, 8.19], [6.26, 5.8, 3.2], [10.35, 4.24, 0.42]], "O": [[0.06, 3.11, 1.04], [2.97, 3.85, 6.33], [9.45, 1.36, 6.04], [6.29, 7.38, 8.67], [3.15, 4.03, 9.22], [6.16, 0.99, 5.89], [7.27, 5.96, 2.37], [1.79, 9.08, 3.92], [9.31, 8.15, 1.99], [7.67, 2.78, 7.94], [6.29, 4.67, 4.05], [2.62, 9.92, 1.38], [5.09, 3.81, 0.42], [10.62, 4.38, 9.92], [4.33, 6.67, 9.78], [8.94, 7.42, 4.87], [8.6, 5.65, 9.51], [4.8, 10.31, 9.96], [0.83, 2.71, 6.2], [8.4, 10.07, 9.05], [5.13, 6.54, 3.38], [2.24, 6.78, 8.05], [6.47, 6.84, 0.03], [7.26, 2.11, 4.16], [9.22, 0.02, 2.82], [9.5, 5.03, 1.1], [5.69, 10.22, 7.74], [10.39, 8.0, 9.2], [7.09, 0.83, 10.12], [10.5, 8.62, 6.82], [3.12, 4.35, 3.89], [8.24, 7.64, 7.38], [2.34, 8.07, 10.41], [0.88, 0.09, 5.73], [2.86, 1.96, 4.67], [1.55, 0.59, 10.31], [1.47, 7.65, 1.99], [10.79, 10.03, 0.93], [1.05, 4.96, 5.26], [8.2, 9.89, 0.51], [8.83, 3.89, 3.53], [2.73, 0.71, 7.98], [3.73, 10.32, 5.63], [2.58, 3.52, 1.74], [4.06, 7.67, 1.6], [1.13, 9.55, 8.35], [0.76, 3.02, 3.63], [0.1, 1.08, 8.16], [7.13, 5.32, 6.99], [1.44, 1.14, 2.06], [0.71, 6.92, 4.03], [5.17, 1.45, 0.98], [8.07, 9.72, 5.93], [2.67, 6.77, 5.37], [5.75, 7.31, 6.1], [10.28, 5.27, 7.79], [5.54, 0.46, 3.73], [5.92, 4.43, 9.07], [4.91, 2.04, 9.28], [3.84, 8.83, 8.31], [4.7, 8.86, 3.56], [6.86, 3.16, 1.8], [5.41, 3.53, 6.63], [4.7, 3.07, 2.67]], "Si": [[7.29, 3.53, 3.35], [1.92, 3.4, 5.02], [1.21, 2.77, 2.09], [0.16, 1.27, 6.52], [9.37, 9.72, 1.71], [1.32, 10.82, 0.91], [8.99, 8.39, 6.11], [5.46, 0.92, 10.33], [6.82, 6.88, 7.21], [6.62, 3.91, 7.62], [3.14, 7.55, 9.1], [1.41, 0.29, 8.73], [2.66, 8.29, 1.1], [4.59, 3.63, 9.7]], "Y": [[4.46, 5.31, 5.49], [2.06, 9.09, 6.19], [4.0, 1.71, 6.6], [1.5, 4.67, 7.84], [5.77, 9.53, 5.45], [7.8, 0.69, 7.43], [7.32, 4.87, 0.3], [9.61, 1.78, 3.95], [9.43, 6.28, 3.11], [8.39, 7.88, 9.78], [3.32, 0.06, 3.57]]}}, "density": {"method": "The volume that VASP's r²SCAN+rVV10 gave after the learned potential's quench.", "known_error": "It was 4% from the measured density (root mean square) in 45 oxide glasses and dense films.", "g_per_cm3": 3.3}, "thermal_conductivity": {"method": "Calculated by the harmonic theory of Allen and Feldman, in r²SCAN+rVV10 without spin, by our plane-wave PAW DFT code. That relaxed the cell's atoms again at its volume, to 0.003 eV/Å, and found its force constants by perturbation theory, at 500 eV and Γ. They were interpolated to 4×4×4 wavevectors, with the long-ranged forces of the Born charges. A mode's diffusivity sums its couplings to the others by the heat flux, and we gave that sum's delta function a Gaussian's standard deviation of 1.4 meV, which is four spacings of the lower half of the modes. The modes have Bose–Einstein statistics, and the structure is frozen at every temperature. Anharmonicity, the long free paths of sound waves, any electrons' heat and a film's interfaces are left out.", "known_error": "It usually reads low, and it failed its check on films. For about 55 bulk oxide glasses at room temperature, it gave a median 0.8 of the measured value, and 0.65 to 1.1 for eight in ten. About a quarter of those were measured as diffusivities, which we multiplied by our own heat capacities. For 19 oxide and nitride films the median was 0.8 too, but that range was 0.5 to 1.6, and it predicted the changes between one laboratory's films no better than assuming none. In–Zn and In–Ga–Zn oxides read 0.45 to 0.75, and no oxide of Hf or Zr could be checked. Other temperatures are nearly unchecked, and the cold values can be much lower still, as Si₃N₄'s was at 100 K.", "at_300_k_w_per_m_k": 0.679, "along_x_y_and_z_at_300_k_w_per_m_k": [0.616, 0.752, 0.67], "by_temperature_w_per_m_k": {"100 K": 0.373, "150 K": 0.497, "200 K": 0.579, "250 K": 0.637, "300 K": 0.679, "400 K": 0.737, "500 K": 0.774, "600 K": 0.798}}, "dielectric_response": {"method": "Perturbation theory in r²SCAN+rVV10 by our DFT code, on a shifted 2×2×2 mesh, with the ions' part from the harmonic modes at Γ. One soft mode can dominate that part in a cell.", "known_error": "These weren't themselves checked against measurements. In 356 oxide cells both constants were a median 2% above those of a method in VASP, whose static constant erred by about 25% against measured oxides. That one was 1.6 to 1.8 times too high for five of nine films with much La or Zr, and only 0.4 to 0.6 of the four highest measured constants, those of Nb₂O₅, SrTa₂O₆, LaLuO₃ and a bismuth borate.", "electronic_dielectric_constant": 2.78, "static_dielectric_constant": 8.19, "mean_born_charges_e": {"B": 2.23, "O": -1.8, "Si": 3.3, "Y": 3.65}}, "run_times": ["r²SCAN+rVV10 relaxation, perturbation theory with a field and Allen–Feldman sums in our DFT code (102 atoms): 498 s on 16 vCPUs (AMD EPYC)."]}